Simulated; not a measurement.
{"formula": "Ti2CrMn5B2", "space_group": "P4/mbm", "property": "electric field gradients and quadrupole couplings", "method": {"name": "r²SCAN", "program": "dft", "known_error": "In our tests on 74 crystals, none a known magnet or with a U, 83 quadrupole couplings lay typically 10% from the measured ones, but small ones can be far off, and in four salts with nearly degenerate d orbitals Fe's Mössbauer splittings were mostly 1.6 to 3 times too large."}, "notes": ["The gradients are for atoms at rest. Vzz is the tensor's principal value of largest size. A coupling is the size of eQVzz/h, for the isotope's tabulated quadrupole moment Q (Stone, IAEA, INDC(NDS)-0833, 2021). A site's number counts its element's sites in the structure's order.", "The gradients are those of the magnetic state, whose order, uneven filling of the orbitals or slight distortion can give a site a gradient or an asymmetry that the structure's symmetry forbids. Where it makes a site's atoms differ, the largest is given. An NQR line leaves out the hyperfine field of that order, which would split it.", "The remaining notes are on the crystal's structure and ground state.", "r²SCAN puts the magnetic metals Cr, Fe and Co too low in energy beside many of their compounds, so one that has been made can seem unstable, most of all where that element is among its competing phases.", "r²SCAN can give a metal moments that are too large, or that the real one lacks, and can choose the wrong order."], "caution": "Some of these results are doubtful; see the notes after them.", "values": {"sites": {"Ti": {"Vzz_1e21_V_per_m2": -2.15, "asymmetry": 0.86, "isotope": "49Ti", "quadrupole_coupling_size_MHz": 12.8, "highest_NQR_line_MHz": 2.53}, "Cr": {"Vzz_1e21_V_per_m2": -0.03}, "Mn1": {"Vzz_1e21_V_per_m2": 4.93, "asymmetry": 0.31, "isotope": "55Mn", "quadrupole_coupling_size_MHz": 39.3, "highest_NQR_line_MHz": 11.6}, "Mn2": {"Vzz_1e21_V_per_m2": -3.24, "asymmetry": 0.77, "isotope": "55Mn", "quadrupole_coupling_size_MHz": 25.9, "highest_NQR_line_MHz": 7.11}, "B": {"Vzz_1e21_V_per_m2": -0.31, "asymmetry": 0.36, "Vzz_axis": "along c", "isotope": "11B", "quadrupole_coupling_size_MHz": 0.306, "highest_NQR_line_MHz": 0.156}}}, "structure": {"cell": {"a": 8.684, "c": 3.005}, "sites": [["Ti", "4g", 0.1681, 0.6681, 0], ["Cr", "2a", 0, 0, 0], ["Mn", "2c", 0, 0.5, 0.5], ["Mn", "8j", 0.0692, 0.2134, 0.5], ["B", "4g", 0.3772, 0.8772, 0]], "relaxed_in": "r²SCAN", "starting_structure": "a calculated one from the Alexandria database"}, "ground_state": {"method": "r²SCAN", "program": "dft", "energy_above_hull_meV_per_atom": 72, "magnetic_order": "ferrimagnetic"}, "notes_on_the_results": {"notes": ["By Löwdin's projections, B's p orbital along the axis of Vzz holds 0.97 electrons, and the two across it 0.99 each on average. These counts move charge from anions to cations, so they compare only between sites with like neighbours, and to about 0.03 electron. In our tests an imbalance of under 0.2 electron followed the gradient poorly.", "At Ti, Cr, Mn1 and Mn2, a coarser mesh of k-points may change the gradient by up to a quarter, or by 0.04 × 10²¹ V/m² where it is small.", "At Cr the asymmetry comes out as 0.00, and 53Cr's coupling and highest NQR line as 0.115 and 0.058 MHz. Only Vzz is given as a value, and it shows only that the gradient is near zero, since in a metal so small a one may be mostly the k-mesh's noise.", "Where the asymmetry is near 1, Vzz's sign and axis say little."]}, "run_times": {"this_property": ["r²SCAN single point with electric field gradients, 2 runs (20 atoms, spin-polarised): 48 s (400 k-points) and 89 s (832 k-points) on 16 vCPUs (AMD EPYC).", "r²SCAN single point (20 atoms, 400 k-points, spin-polarised): 60 s on 16 vCPUs (AMD EPYC).", "Together these used 53 vCPU-minutes."]}}